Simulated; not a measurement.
{"formula": "Sr2InTeS5", "space_group": "Cmc2_1", "property": "relaxed structure and formation energy", "method": {"name": "r²SCAN+rVV10", "program": "dft"}, "notes": ["A learned potential took the relaxation's first steps, and DFT finished it. No distortion of lower symmetry was looked for, except any that an order of spins or orbitals brings, so the crystal may be unstable against one.", "The values with spin–orbit coupling rest on a further run, with no atom moved. All the others leave it out.", "The hull is built from a list of measured and predicted phases of these elements, in the same method. Most of those were relaxed by a learned potential and then loosely by DFT, which in a few left the potential's cell as it was.", "The states at the Fermi level are averaged over about 0.1 eV.", "A label such as Sr1 counts that element's sites, in the structure's order.", "Our list of phases has no other structure of this formula, so none was compared."], "values": {"formation_energy_eV_per_atom": -1.27, "energy_above_hull_meV_per_atom": 81, "cohesive_energy_eV_per_atom": 3.98, "band_gap_eV": 0.0, "states_at_fermi_level_per_eV_per_atom": 0.05, "unenhanced_sommerfeld_coefficient_mJ_per_K2_per_mol_of_atoms": 0.12, "density_g_per_cm3": 4.26, "volume_Å3_per_atom": 25.03, "magnetic_order": "none", "formation_energy_with_spin_orbit_eV_per_atom": -1.269, "band_gap_with_spin_orbit_eV": 0.0, "states_at_fermi_level_with_spin_orbit_per_eV_per_atom": 0.05, "dimensions_of_bonding": 3, "is_polar": true, "nearest_neighbours_Å": {"Te–S": 2.43, "In–S": 2.44, "Sr–S": 3.0}, "neighbours": {"Sr1": "8 S at 3.09 to 3.17 Å", "Sr2": "8 S at 3.00 to 3.62 Å [1 more S at 4.23 Å]", "In": "4 S (1 at 2.44, 1 at 2.48 and 2 at 2.53 Å) [InS₄ tetrahedron, angles 93 to 114°]", "Te": "3 S (1 at 2.43 and 2 at 2.51 Å) [distorted TeS₃ trigonal pyramid]", "S1": "2 In at 2.53 Å (114° apart) and 2 Sr at 3.11 and 3.62 Å", "S2": "2 Te at 2.51 Å (115° apart) and 3 Sr (1 at 3.09 and 2 at 3.29 Å)", "S3": "1 In at 2.48 Å and 3 Sr at 3.12 Å", "S4": "1 Te at 2.43 Å and 4 Sr (2 at 3.16 and 2 at 3.17 Å)", "S5": "1 In at 2.44 Å and 4 Sr (2 at 3.00 and 2 at 3.15 Å)"}, "shortest_distances_of_other_pairs_Å": {"Sr–Te": 3.7, "Sr–In": 3.8}, "lowest_mixture_of_other_formulas": [{"formula": "SrTeS3", "space_group": "P2_12_12_1", "share_of_atoms": 0.417, "formation_energy_eV_per_atom": -1.035, "structure_is_by_analogy": true}, {"formula": "SrIn2S4", "space_group": "Fddd", "share_of_atoms": 0.389, "formation_energy_eV_per_atom": -1.296, "structure_is_from": "the Materials Project"}, {"formula": "SrS", "space_group": "Fm-3m", "share_of_atoms": 0.167, "formation_energy_eV_per_atom": -2.489, "structure_is_from": "the Materials Project"}, {"formula": "Te", "share_of_atoms": 0.028}], "energy_above_that_mixture_meV_per_atom": 81}, "structure": {"cell": {"a": 4.253, "b": 17.286, "c": 12.256}, "sites": [["Sr", "4a", 0, 0.1048, 0], ["Sr", "4a", 0, 0.1351, 0.3748], ["In", "4a", 0, 0.4385, 0.2505], ["Te", "4a", 0, 0.2206, 0.6518], ["S", "4a", 0, 0.0449, 0.6414], ["S", "4a", 0, 0.2813, 0.0424], ["S", "4a", 0, 0.3146, 0.3525], ["S", "4a", 0, 0.3593, 0.6847], ["S", "4a", 0, 0.4839, 0.9172]], "relaxed_in": "r²SCAN+rVV10", "before_relaxation": {"source": "a calculated one from the Alexandria database", "space_group": "Cmc2_1", "cell": {"a": 4.288, "b": 17.505, "c": 12.406}, "sites": [["Sr", "4a", 0, 0.105, 0], ["Sr", "4a", 0, 0.1348, 0.3738], ["In", "4a", 0, 0.438, 0.2493], ["Te", "4a", 0, 0.2205, 0.6525], ["S", "4a", 0, 0.0472, 0.6385], ["S", "4a", 0, 0.2799, 0.0416], ["S", "4a", 0, 0.3146, 0.351], ["S", "4a", 0, 0.359, 0.6852], ["S", "4a", 0, 0.4842, 0.9149]]}}, "notes_on_the_results": {"notes": ["Through its 8 S, Sr1 shares faces with 3 Sr, edges with 3 Sr, 2 In and 2 Te, and corners with 4 Sr and 2 In. Through its 8 S, Sr2 shares faces with 3 Sr, edges with 3 Sr and 1 Te, and corners with 4 Sr, 5 In and 4 Te. Through its 4 S, In shares edges with 2 Sr, and corners with 7 Sr and 2 In (In–S–In 114°). Through its 3 S, Te shares edges with 3 Sr, and corners with 4 Sr and 2 Te (Te–S–Te 115°).", "The formation energy is relative to fcc Sr (ferromagnetic in r²SCAN+rVV10, unlike the real metal; the moments lower that metal by about 8 meV per Sr atom), fcc In, trigonal Te and orthorhombic S₈.", "No moments survive from a start with parallel spins."], "on_the_method": {"known_error": "On compounds with a large volume per atom in our tests, it missed measured formation enthalpies by 0.06 eV per atom and volumes by 1.7% on average. Its competing phases and elements may have used any of our builds. Put on one zero, their energies agreed within 0.13 meV per atom in nine of ten, but about one magnetic run in fifty ended in another state."}}, "run_times": {"relaxation_and_ground_state": ["The learned potential PET-MAD, first guess at the structure, which DFT may not use (18 atoms): 12 s on 4 vCPUs (AMD EPYC).", "r²SCAN+rVV10 single point (18 atoms, 24 k-points, spin-polarised): 28 s on 4 vCPUs (AMD EPYC).", "r²SCAN+rVV10 single point, 3 runs (18 atoms): from 8 s (80 k-points, light settings) to 19 s (192 k-points) on 16 vCPUs (AMD EPYC), summing to 43 s.", "r²SCAN+rVV10 relaxation (18 atoms, 120 k-points, 9 steps): 33 s on 16 vCPUs (AMD EPYC).", "r²SCAN+rVV10 single point with band energies (18 atoms, 120 k-points, bands at 118 k-points): 33 s on 16 vCPUs (AMD EPYC).", "r²SCAN+rVV10 single point with density of states (18 atoms, 81 k-points, 648-point k-mesh for the density of states): 24 s on 16 vCPUs (AMD EPYC).", "r²SCAN+rVV10+SOC single point with density of states (18 atoms, 81 k-points, 648-point k-mesh for the density of states): 2.0 min on 16 vCPUs (AMD EPYC).", "Together these used 70 vCPU-minutes."]}}